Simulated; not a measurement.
{"formula": "Rb3Np3VS8", "space_group": "R-3m", "property": "magnetic ground state among collinear orders", "method": {"name": "r²SCAN+rVV10", "program": "dft", "known_error": "On compounds of Ce, Yb and the actinides in our tests, it told rightly whether a magnet has a net moment or is an antiferromagnet in 29 of 41, and gave moments to 30 of 43 that have no magnetic order."}, "notes": ["The moments are spins alone, and a site's is that within a sphere whose radius is about 0.4 of its atom's shortest bond.", "A label such as S1 counts that element's sites, in the structure's order.", "The values with spin–orbit coupling rest on a further run, with no atom moved and the spins started along c. All the others leave it out. A small change in an actinide's spin doesn't show that the coupling matters little.", "A partly filled 5f shell has several states in r²SCAN, and a calculation can end in one that is up to 0.1 eV per atom above the lowest, with another gap and another ranking of the magnetic orders.", "The moments on neptunium are the spins alone, without the orbital moment, which opposes the spin and is usually as large or larger. The real moments on neptunium, and their order, may be quite different, or they may vanish.", "r²SCAN puts the filled 5f levels of neptunium too high and the empty ones too low, so the real gap may be much wider than r²SCAN's.", "The ground state's two gaps alone don't show whether spin–orbit coupling has inverted the bands.", "With spin–orbit coupling a gap in r²SCAN+rVV10 is usually too narrow, unless the bands are inverted, so it needn't be nearer the real one than the gap without."], "caution": "Some of these results are doubtful; see the notes after them.", "values": {"magnetic_order": "ferromagnetic", "kind_of_order_is_decided_in_this_method": false, "net_moment_μB_per_formula_unit": 13.0, "magnetisation_T": 0.36, "site_moments_μB": {"Np": [3.5, 3.16], "V": 2.27, "S1": -0.05, "S2": -0.07}, "with_spin_orbit": {"sizes_of_spin_moments_μB": {"Np": {"from": 2.99, "to": 3.33}, "V": 2.29}, "net_spin_moment_μB_per_formula_unit": 12.6}, "without_it_on_the_same_k_points": {"sizes_of_spin_moments_μB": {"Np": {"from": 3.16, "to": 3.5}, "V": 2.27}, "net_spin_moment_μB_per_formula_unit": 13.0}, "list_of_orders_from_another_structure_or_filling": [{"order": "spins opposed in 2/3 of the Np–Np pairs at 3.94 Å, 1/3 of the Np–V pairs at 3.94 Å and 1/3 of the Np–Np pairs at 6.82 Å", "energy_meV_per_magnetic_atom": -100}, {"order": "spins opposed in 2/3 of the Np–Np pairs at 3.94 Å, 2/3 of the Np–V pairs at 3.94 Å and 2/3 of the Np–Np pairs at 6.82 Å", "energy_meV_per_magnetic_atom": -99}, {"order": "spins opposed in 2/3 of the Np–Np pairs at 3.94 Å, 1/3 of the Np–V pairs at 3.94 Å and 2/3 of the Np–Np pairs at 6.82 Å", "energy_meV_per_magnetic_atom": -95}, {"order": "Np opposed to V (spins opposed in none of the Np–Np pairs at 3.94 Å, all of the Np–V pairs at 3.94 Å and none of the Np–Np pairs at 6.82 Å)", "energy_meV_per_magnetic_atom": -95}, {"order": "parallel spins", "energy_meV_per_magnetic_atom": 0}]}, "structure": {"cell": {"a": 7.919, "c": 23.248}, "sites": [["Rb", "9d", 0.5, 0, 0.5], ["Np", "9e", 0.5, 0, 0], ["V", "3a", 0, 0, 0], ["S", "6c", 0, 0, 0.2673], ["S", "18h", 0.159, 0.841, 0.0608]], "relaxed_in": "r²SCAN+rVV10", "starting_structure": "a calculated one from the Alexandria database"}, "ground_state": {"method": "r²SCAN+rVV10", "program": "dft", "energy_above_hull_meV_per_atom": 47}, "notes_on_the_results": {"notes": ["By their coarse meshes of k-points, the list's energies can be several meV off.", "The magnetic order is undecided, since an order that lay near or below parallel spins in rougher runs has no final run on this structure. The values are for the lowest that has one.", "This is the lowest state found from eight collinear starts. The list's distances and energies, per Np or V atom, are from rougher runs with fewer k-points, on the structure to which parallel spins first relaxed. With the two compared states relaxed and with the full k-points, the best other state (spins opposed in 2/3 of the Np–Np pairs at 3.94 Å, 1/3 of Np–V at 3.94 Å and 2/3 of Np–Np at 6.82 Å) lies 36 meV per Np or V atom higher. The list leaves out further states, from −95 up. In the list, the states at −99, −95 and 0 are metals.", "Parallel spins gain 159 meV per Np or V atom by a distortion that changes the crystal's symmetry, to which an opposed order led. Much of that gain may come from another filling of the f orbitals, and not from the atoms' moves.", "A distortion to a lower symmetry strains the crystal by up to 0.4% and shifts atoms by up to 0.04 Å, which is averaged out in the structure that is given. Before that averaging, 2/3 of Np has 6 S (2 at 2.70, 2 at 2.73 and 2 at 2.75 Å) and 1/3 has 6 S (2 at 2.77 and 4 at 2.78 Å).", "Another order, which lay 0.1 meV per Np or V atom above parallel spins in the rougher runs, has no final run on this state's structure. So their lead may be smaller.", "The list is from before parallel spins gained 159 meV per Np or V atom, so its differences hold much of that gain, and aren't couplings of the spins."]}}